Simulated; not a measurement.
{"formula": "Ba2FeUO6", "space_group": "Fm-3m", "property": "lattice thermal conductivity", "of": {"temperature_K": 600}, "method": {"name": "the phonons' Boltzmann equation with three-phonon, four-phonon and isotope scattering but none by spins, and wave-like tunnelling between branches, on forces from r²SCAN+U", "program": "The DFT code, phono3py 4.13 and FourPhonon 1.3, with our own scripts for the force constants"}, "notes": ["The conductivity is a mean over directions, for the perfect lattice as it is at 0 K, whether or not that survives to this temperature.", "The forces are those of the ferromagnetic state that was calculated, at 0 K. Heat that the spins carry is left out, and so is their scattering of phonons. That scattering would lower the lattice's part, above all where the spins are disordered. In our test at 300 K, MnF₂, MnO and MnTe, and NiO and Fe₂O₃ with a U, came out at 0.7 to 1.4 times their measured conductivities, but Cr₂O₃ at 3.4 times.", "The strongest bonds set the cubic forces' share, which says little of a loosely held atom.", "The carriers' medians are weighted by the heat that each mode carries, and that of the free path needn't be the product of the other two. These medians follow whichever modes still carry the heat, so more scattering can raise them.", "Branches are counted from the lowest at each wavevector.", "The phonons' mesh has 729 wavevectors, and a listed mode's share of the heat is that of all its equivalent wavevectors together. The modes nearest Γ also stand for the longer waves that the mesh misses, so their shares, and those of the lowest frequencies, depend on the mesh. The four-phonon rates are sampled at random, so the lifetime and share of a mode that is scattered mostly that way can be far off.", "Tunnelling between branches is in the conductivity, and is left out of the shares of the heat and of the medians.", "The heat capacity and the diffusivity too are the vibrations' alone.", "Wavevectors q are in the reciprocal axes of the conventional cell.", "The vibrations are calculated without spin–orbit coupling, which can shift them with such heavy atoms.", "The remaining notes are on the crystal's structure and ground state.", "The ground state's moments on uranium are the spins alone, without the orbital moments that spin–orbit coupling brings. The real moments on uranium, and their order, may be quite different, or they may vanish.", "In our tests on oxides, the gap in r²SCAN with a U missed measured ones by 0.5 eV on average, and was about as often too wide as too narrow.", "With spin–orbit coupling a gap in r²SCAN+U is usually too narrow, so it needn't be nearer the real one than the gap without.", "r²SCAN+U can choose the wrong magnetic order, or give one to a crystal that really has none."], "caution": "Some of these results are doubtful; see the notes after them.", "values": {"conductivity_W_per_m_K": 2.6, "isotopically_pure_conductivity_W_per_m_K": 2.6, "conductivity_in_100_nm_grains_W_per_m_K": 2.4, "frequency_below_which_heat_is_carried_in_100_nm_grains_cm-1": {"50%": 111, "90%": 336}, "percent_of_heat_by_the_lowest_three_branches_in_100_nm_grains": 44, "lattice_thermal_diffusivity_mm2_per_s": 0.98, "isochoric_heat_capacity_MJ_per_m3_K": 2.69, "heat_carriers": {"median_free_path_nm": 3.0, "median_speed_km_per_s": 2.9, "median_lifetime_ps": 1.9, "percent_of_heat_capacity_that_carries_half_the_heat": 3.6}, "frequency_below_which_heat_is_carried_cm-1": {"50%": 78, "90%": 320}, "percent_of_heat_by_frequency_cm-1": {"0 to 50": 31, "50 to 100": 22, "100 to 150": 19, "150 to 200": 7, "200 to 250": 5, "250 to 300": 5, "300 to 350": 3, "350 to 400": 2, "400 to 450": 3, "over 450": 4}, "percent_of_heat_by_branch": {"1": 14, "2": 16, "3": 20, "4": 1, "5": 1, "6": 1, "7 to 30": 46}, "modes_that_carry_the_most_heat": [{"branch": 3, "at": "q = (1/9, 1/9, 1/9)", "equivalent_wavevectors": 8, "frequency_cm-1": 43, "speed_km_per_s": 5.3, "lifetime_ps": 11, "percent_of_heat": 8.6}, {"branch": 3, "at": "q = (1/3, 1/9, 1/9)", "equivalent_wavevectors": 24, "frequency_cm-1": 76, "speed_km_per_s": 4.0, "lifetime_ps": 4.0, "percent_of_heat": 3.5}, {"branch": 3, "at": "q = (2/9, 0, 0)", "equivalent_wavevectors": 6, "frequency_cm-1": 48, "speed_km_per_s": 5.1, "lifetime_ps": 7.0, "percent_of_heat": 3.4}, {"branch": 3, "at": "q = (2/9, 2/9, 0)", "equivalent_wavevectors": 12, "frequency_cm-1": 67, "speed_km_per_s": 4.5, "lifetime_ps": 5.3, "percent_of_heat": 3.4}, {"branch": 2, "at": "q = (1/9, 1/9, 1/9)", "equivalent_wavevectors": 8, "frequency_cm-1": 23, "speed_km_per_s": 2.9, "lifetime_ps": 13, "percent_of_heat": 3.0}, {"branch": 1, "at": "q = (1/9, 1/9, 1/9)", "equivalent_wavevectors": 8, "frequency_cm-1": 23, "speed_km_per_s": 2.9, "lifetime_ps": 13, "percent_of_heat": 3.0}, {"branch": 2, "at": "q = (2/9, 0, 0)", "equivalent_wavevectors": 6, "frequency_cm-1": 27, "speed_km_per_s": 2.9, "lifetime_ps": 16, "percent_of_heat": 2.5}, {"branch": 1, "at": "q = (2/9, 0, 0)", "equivalent_wavevectors": 6, "frequency_cm-1": 27, "speed_km_per_s": 2.9, "lifetime_ps": 16, "percent_of_heat": 2.5}], "heat_capacity_weighted_anharmonic_linewidth_percent_of_frequency": 6.0, "cubic_forces_at_classical_thermal_displacements_percent_of_harmonic": 19, "four_phonon_percent_of_heat_carrying_phonons_scattering": 21, "tunnelling_percent_of_conductivity": 20}, "structure": {"cell": {"a": 8.382}, "sites": [["Ba", "8c", 0.25, 0.25, 0.25], ["Fe", "4a", 0, 0, 0], ["U", "4b", 0.5, 0.5, 0.5], ["O", "24e", 0.2438, 0, 0]], "relaxed_in": "r²SCAN+U (U = 2.5 eV on Fe and 1 eV on uranium)", "starting_structure": "a measured one from the Crystallography Open Database"}, "ground_state": {"method": "r²SCAN+U", "program": "dft", "energy_above_hull_meV_per_atom": 0, "magnetic_order": "ferromagnetic"}, "notes_on_the_results": {"notes": ["The force constants were fitted to the forces in 52 randomly displaced supercells, with Born charges found by perturbation theory with PBEsol+U, on the crystal as relaxed in that, with a U of 3.5 eV on Fe and 4 eV on uranium.", "The conductivity would be 26% higher without four-phonon scattering, and 1% lower in the relaxation-time approximation.", "Our own correction for the longest sound waves, which phono3py's mesh samples poorly, gives 9% of the conductivity.", "The grains' walls are taken to scatter every phonon. The conductivity in grains includes 0.53 W/(m K) of tunnelling, which was calculated again with the walls' scattering added to the modes' widths.", "Tunnelling isn't calculated again for the mean values without four-phonon scattering and with one isotope of each element, but is held at 0.53 W/(m K).", "By the fitted force constants, the lowest optical mode at Γ is 61 cm⁻¹, with 100% of its kinetic energy on O; and the lowest mode of the waves that double the cell, at L, is 72 cm⁻¹, moving the atoms mostly across the wavevector, with 66% of its kinetic energy on Ba and 28% on U. A mode can be low because its atoms are heavy, so these shares needn't show which atom is held most loosely.", "At 600 K its phonons are strongly damped. Heat then also shifts their frequencies, which is left out, and can change the value by a third or more.", "A separate calculation of its harmonic spectrum, by frozen waves, found no imaginary mode at its own wavevectors."], "on_the_method": {"known_error": "In our test of r²SCAN near 300 K on 7 crystals with such strongly damped phonons, it was typically a factor of 1.4 from the measured value, and mostly too low. None of those was a metal or a magnet, or held hydrogen."}}, "run_times": {"this_property": ["Drawing of randomly displaced supercells: 1 s on 4 vCPUs (AMD EPYC).", "r²SCAN+U single point, 56 runs (spin-polarised): from 36 s (30 atoms, 12 k-points) to 2.2 min (50 atoms, 12 k-points) on 16 vCPUs (AMD EPYC), summing to 68 min.", "PBEsol+U single point, 5 runs (10 atoms, spin-polarised): from 5 s (4×4×4 k-mesh, light settings) to 14 s (7×7×7 k-mesh) on 4 vCPUs (AMD EPYC), summing to 36 s.", "PBEsol+U search for the lowest filling of the orbitals, 2 runs (10 atoms, 16 k-points, spin-polarised, light settings): 4 to 22 s each on 4 vCPUs (AMD EPYC).", "PBEsol+U relaxation (10 atoms, 4×4×4 k-mesh, spin-polarised, 5 steps): 22 s on 4 vCPUs (AMD EPYC).", "PBEsol+U single point with band energies, 2 runs (10 atoms, 7×7×7 k-mesh, spin-polarised): 15 s (bands at 12 k-points) and 17 s (bands at 35 k-points) on 4 vCPUs (AMD EPYC).", "PBEsol+U DFPT permittivity and Born charges with their ground state (10 atoms, 5×5×5 k-mesh, 6×6×6 k-mesh for the field's response in a reduced basis, 10×10×10 k-mesh for the sum of the electric susceptibility, spin-polarised): 2.4 min on 4 vCPUs (AMD EPYC).", "phono3py and FourPhonon, phonon Boltzmann transport with three-phonon scattering and randomly sampled four-phonon processes, after a fit of force constants to given forces (10 atoms, 729 three-phonon q-points): 42 s on 16 vCPUs (AMD EPYC).", "Together these used 19 vCPU-hours."]}}